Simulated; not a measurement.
{"formula": "BaCaMg2Ag4", "space_group": "R-3m", "property": "orbital make-up of the electronic states", "method": {"name": "r²SCAN, with Löwdin's projections of the states", "program": "our DFT code", "known_error": "In our tests on 61 crystals, our DFT code and VASP agreed within 0.05 eV on a centre and 1 point on a share nine times in ten, but another choice of orbitals often changes a share by 10 to 60% of itself, and typically moves a centre by 0.1 eV, or by 0.3 for an early metal's d and 0.7 for a metal's p."}, "notes": ["Our DFT code projects the states on free atoms' orbitals, made orthogonal by Löwdin's method, and our own script averages over energy, so counts and shares are approximate.", "A shell's centre is the mean energy of the middle 80% of its filled states, over all its element's atoms, and its marks are the means around their 10% and 90% points. Its count includes its share of the bonds, so a formally empty shell has one too.", "Energies are from the Fermi level, and states are counted down to −12 eV, or −17 for Ba 5p. A shell may have gaps between its marks, so its centre is a mean and needn't be a level. Weight in a distant band can pull a mark far out, and the centre too.", "Densities of states are of both spins, and are converged to about 5%, except beside narrow peaks and in dips. Those at the Fermi level are averaged over about 0.1 eV, so beside a steep edge they take in its tail.", "The empty d shells of Ba and Ca are projected on for the shares, and not for the counts.", "The d shells of Ba and Ca are wide enough to take in part of the neighbours' states, so their weight at the Fermi level can be too high.", "These states are calculated without spin–orbit coupling, which would split Ba 5p."], "caution": "Some of these results are doubtful; see the notes after them.", "values": {"filled_shells": {"Ba 5p": {"electrons_per_atom": 6.0, "centre_eV": -14.21, "lower_mark_eV": -14.3, "upper_mark_eV": -14.1}, "Ag 4d": {"electrons_per_atom": 9.9, "centre_eV": -5.16, "lower_mark_eV": -5.8, "upper_mark_eV": -4.5}}, "states_at_the_fermi_level_per_eV_per_atom": 0.47, "mean_states_per_eV_per_atom_in_ranges_from_the_fermi_level": {"−1.5 to 0 eV": 0.37, "−0.3 to 0 eV": 0.44, "0 to 0.3 eV": 0.5, "0 to 1.5 eV": 0.59}, "shares_at_the_fermi_level_percent": {"Ba 5d": 23, "Ca 3d": 12, "Ag 4d": 3, "the rest": 62}, "states_at_the_fermi_level_per_eV_per_atom_of_its_element": {"Ba 5d": 0.86, "Ca 3d": 0.45, "Ag 4d": 0.027}}, "structure": {"cell": {"a": 4.776, "c": 31.531}, "sites": [["Ba", "3a", 0, 0, 0], ["Ca", "3b", 0, 0, 0.5], ["Mg", "6c", 0, 0, 0.2406], ["Ag", "6c", 0, 0, 0.1079], ["Ag", "6c", 0, 0, 0.4058]], "relaxed_in": "r²SCAN", "starting_structure": "a calculated one from the Alexandria database"}, "ground_state": {"method": "r²SCAN", "program": "our DFT code", "energy_above_hull_meV_per_atom": 36, "magnetic_order": "none"}, "notes_on_the_results": {"notes": ["Within 1.5 eV of the Fermi level the density of states, per eV and atom and averaged over about 0.1 eV, is highest (0.75) at +0.65 eV. Within 1.5 eV of the Fermi level it is lowest (0.24) at the lower end of that range.", "The rest of the states lies in shells that aren't named, such as most elements' outer s, or in no orbital, as between the atoms. At the Fermi level it is so large that the named shells are a poor description. Most metals' empty p shells aren't projected on, so their neighbours' counts and shares take in part of that weight."]}, "run_times": {"this_property": ["Our DFT code, r²SCAN single point with density of states, 2 runs (8 atoms, 9×9×9 k-mesh, 16×16×16 k-mesh for the density of states): 34 to 40 s each on 16 vCPUs (AMD EPYC).", "Of these, the runs added for the analysis of the shells (methods run: r²SCAN) used 11 vCPU-minutes.", "Of these, the runs added for the analysis of the Fermi level (methods run: r²SCAN) used 9.1 vCPU-minutes.", "A calculation may also rest on runs that weren't added for it."]}}